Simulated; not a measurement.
{"title": "NH₂* + H* → NH₃(g), at an adatom and the nearest rest atom (N–H and Ga–NH₂) on otherwise H-covered GaN(0001)-2×2 with N adatoms", "sort": "recombinative desorption", "process": "epitaxy on GaN from the vapour, or its doping, pretreatment or contamination", "equation": "NH₂* + H* → NH₃(g)", "surface": "H-covered GaN(0001)-2×2 with N adatoms: the face that ends in Ga, with one adatom over a hollow and one rest atom in each 2×2 unit. Each dangling bond bears H, except at the reacting site. The site is an adatom and the nearest rest atom (N and Ga), of which the first bears H and the second NH₂. In the equation, * marks a group on the surface.", "series": [{"series": "recombinative desorption, as the reaction changes (crystal: GaN; face: (0001)-2×2 with N adatoms; cover of the other sites: H; site: an adatom and the nearest rest atom)", "what_changes": "the reaction", "here": "NH₂* + H* → NH₃(g), at an adatom and the nearest rest atom (N–H and Ga–NH₂)"}, {"series": "recombinative desorption, as the face changes (reaction: NH₂* + H* → NH₃(g); crystal: GaN; cover of the other sites: H)", "what_changes": "the face", "here": "(0001)-2×2 with N adatoms, at an adatom and the nearest rest atom (N–H and Ga–NH₂)"}, {"series": "recombinative desorption, as the crystal changes (reaction: NH₂* + H* → NH₃(g); face: (0001)-2×2 with N adatoms; cover of the other sites: H; site: an adatom and the nearest rest atom)", "what_changes": "the crystal", "here": "GaN, at an adatom and the nearest rest atom (N–H and Ga–NH₂)"}], "method": {"slab": "The slab has 8 atomic layers, and was built at the bulk's r²SCAN+rVV10 lattice constants. Its lowest two layers are held, as is the underside's ending of H on three dangling bonds in four and BF₃ on the fourth. The top's reconstruction and cover were chosen, and weren't tested against others. For this record DFT relaxed all but the 45 held atoms of the slab's 128 (Ga₄₈B₃N₅₂H₁₆F₉), in a periodic cell of 11.01 by 11.01 Å at 120° (1.05 nm²) that is 25 Å high.", "dft": "Plane-wave PAW DFT in our DFT code, with a cutoff of 570 eV (around which the plane waves fade out), a 2×2 mesh of k-points shifted from Γ by 0.5 and 0.5 of a step, Gaussian smearing of 0.02 eV and a dipole correction. Each gas is one molecule in a box, at the same cutoff. Structures were converged on r²SCAN+rVV10's own forces, to 0.03 eV/Å unless a doubt says otherwise, by our optimiser, in which a learned potential only chooses the next point. Each energy is then a single point with a search for lower electronic states, magnetic ones included. The values in HSE06-D3(BJ), rev-vdW-DF2, RPBE and ωB97M-V are such single points on r²SCAN+rVV10's structures, and not those methods' own minima or saddles. RPBE has no dispersion term, so can put a state that dispersion binds, as it does a large adsorbed molecule, far too high. The values on a finer k-mesh are single points on the same structures. VASP 6.6.1 repeated r²SCAN+rVV10's single points, with its own PAW datasets and a cutoff of 600 eV.", "search": "Paths were searched with the potential PET-MAD (PET-MAD-S 1.6, learned from r²SCAN without spin), with D3(BJ) added. From 1 choice of reacting atoms it relaxed 95 poses with the bonds half made, tried to climb from 1 of them to saddles, and drove the bonds from 10 other starts, and found 11 paths, repeats included. One of the lowest paths was then tried in DFT. Each saddle has a negative curvature in DFT, and was followed down on both sides. A lower path, or another reaction altogether, may exist.", "zero_point_terms": "They are harmonic, from the vibrations of 12 atoms at and around the reacting bonds, with all the others held. Each is for r²SCAN+rVV10's own states, and needn't suit a method whose value is between others."}, "known_errors": ["This sort of step missed our check against measurements. Against 6 measured barriers to the desorption of H₂ from Si, Ge and diamond, and of HCl and HBr from Ge, with zero-point terms added and the lowest of our mechanisms for each, r²SCAN+rVV10 was off by 0.33 eV on average (15% of their mean size), and too high in 4. On the same structures the error was 0.34 eV (15%) in HSE06-D3(BJ), 0.43 eV (19%) in rev-vdW-DF2, 0.49 eV (21%) in RPBE. Of 8 differences over 0.3 eV between those cases, r²SCAN+rVV10 had the right sign in 8, and was off by 0.63 eV (39%) on average. Most of the references rest on desorption peaks with an assumed prefactor, and are uncertain by about 15%. The largest misses, on diamond, are each for one mechanism. ", "In 94 random steps of this kind, a second search with two to four times the tries found a path more than 0.1 eV lower, or one with no barrier, in 6, where barriers averaged 1.0 eV. Six slower ones hadn't ended, and neither search can find a mechanism that wasn't among its routes.", "On our structures, mostly of non-metals, VASP's single points repeated 133 of r²SCAN+rVV10's barriers to 0.008 eV on average (1% of their mean size), and 159 reaction energies to 0.012 eV (1%). A finer k-mesh moved such values by under 0.01 eV on average (under 1%), and by 0.17 eV at most.", "Energies are electronic ones, extrapolated to no smearing, with no zero-point, thermal or entropy terms and no spin–orbit coupling. They hold for this slab and coverage, and the slab's size wasn't varied for this case."], "reacting_bonds": {"site_and_mechanism": "the two groups join and leave", "bonds_to_form": ["H125–N126"], "bonds_to_break": ["N119–H125"], "bonds_free_to_break_or_stay": ["Ga3–N126"]}, "outcome": "One saddle was found on the path. The path's largest rise is from the surface before the step to the products apart.", "values": [{"quantity": "barrier", "definition": "The energy of the saddle less that of the surface before the step. The path itself starts 0.06 eV above the latter, and no barrier between those two was calculated.", "eV": {"r²SCAN+rVV10": 1.86, "HSE06-D3(BJ)": 1.92, "rev-vdW-DF2": 1.7, "RPBE": 1.71, "ωB97M-V": 2.11, "r²SCAN+rVV10 on a finer k-mesh": 1.86, "r²SCAN+rVV10 in VASP": 1.85}, "agreement": "The slab's 4 methods with dispersion span 0.41 eV, or 22% of r²SCAN+rVV10's value.", "zero_point_term_to_add_eV": {"r²SCAN+rVV10": -0.1}}, {"quantity": "reverse barrier", "definition": "The energy of the saddle less that of the path's end.", "eV": {"r²SCAN+rVV10": 0.23, "HSE06-D3(BJ)": 0.24, "rev-vdW-DF2": 0.2, "RPBE": 0.22, "ωB97M-V": 0.33, "r²SCAN+rVV10 on a finer k-mesh": 0.23, "r²SCAN+rVV10 in VASP": 0.22}, "agreement": "The slab's 4 methods with dispersion span 0.13 eV, or 57% of r²SCAN+rVV10's value.", "zero_point_term_to_add_eV": {"r²SCAN+rVV10": -0.16}}, {"quantity": "largest rise", "definition": "Each method's own largest rise from one state to a later one, between the reactants and the products, among the states that it calculated. In r²SCAN+rVV10 it's from the surface before the step to the products apart.", "eV": {"r²SCAN+rVV10": 3.22, "HSE06-D3(BJ)": 3.23, "rev-vdW-DF2": 2.92, "RPBE": 2.4, "ωB97M-V": 3.35, "r²SCAN+rVV10 on a finer k-mesh": 3.22, "r²SCAN+rVV10 in VASP": 3.2}, "agreement": "The slab's 4 methods with dispersion span 0.43 eV, or 13% of r²SCAN+rVV10's value.", "zero_point_term_to_add_eV": {"r²SCAN+rVV10": -0.06}}, {"quantity": "reaction energy", "definition": "The energy of the products apart less that of the surface before the step. It's negative where the step releases energy. The surface after is the lowest of 2 relaxed forms.", "eV": {"r²SCAN+rVV10": 3.22, "HSE06-D3(BJ)": 3.23, "rev-vdW-DF2": 2.92, "RPBE": 2.4, "ωB97M-V": 3.35, "r²SCAN+rVV10 on a finer k-mesh": 3.22, "r²SCAN+rVV10 in VASP": 3.2}, "agreement": "The slab's 4 methods with dispersion agree on the sign, and span 0.43 eV, or 13% of r²SCAN+rVV10's value. RPBE, without dispersion, has the same sign as r²SCAN+rVV10.", "zero_point_term_to_add_eV": {"r²SCAN+rVV10": -0.06}}, {"quantity": "reaction energy before anything leaves", "definition": "The energy of the path's end less that of the surface before the step.", "eV": {"r²SCAN+rVV10": 1.63, "HSE06-D3(BJ)": 1.68, "rev-vdW-DF2": 1.5, "RPBE": 1.49, "ωB97M-V": 1.78, "r²SCAN+rVV10 on a finer k-mesh": 1.63, "r²SCAN+rVV10 in VASP": 1.62}, "agreement": "The slab's 4 methods with dispersion agree on the sign, and span 0.28 eV, or 17% of r²SCAN+rVV10's value. RPBE, without dispersion, has the same sign as r²SCAN+rVV10.", "zero_point_term_to_add_eV": {"r²SCAN+rVV10": 0.06}}, {"quantity": "desorption energy of what leaves", "definition": "The energy of the products apart less that of the path's end. It includes the surface's relaxation afterwards, and no barrier to it was searched for.", "eV": {"r²SCAN+rVV10": 1.58, "HSE06-D3(BJ)": 1.55, "rev-vdW-DF2": 1.42, "RPBE": 0.91, "ωB97M-V": 1.57, "r²SCAN+rVV10 on a finer k-mesh": 1.58, "r²SCAN+rVV10 in VASP": 1.58}, "agreement": "The slab's 4 methods with dispersion agree on the sign, and span 0.16 eV, or 10% of r²SCAN+rVV10's value. RPBE, without dispersion, has the same sign as r²SCAN+rVV10.", "zero_point_term_to_add_eV": {"r²SCAN+rVV10": -0.12}}], "rate_constants": {"about": "log₁₀ of rates in s⁻¹ over one saddle at one site, by harmonic transition-state theory. Each takes its method's energies, and r²SCAN+rVV10's quantum vibrations of the atoms that the zero-point terms cover, with those under 50 cm⁻¹ raised to that. The spread is that of the methods with dispersion. It isn't the whole error, since tunnelling, other paths, anharmonic motion and the other atoms' entropy are left out. None is given where a barrier is too low for the theory, or from a molecule that the method binds by under 3kT. They haven't been checked against measurements, and aren't rates of growth or etching.", "tables": [{"of": "From the surface before the step over the saddle. The products lie above this saddle, so the whole step can be far slower.", "rates": [{"celsius": 700, "log10_per_second": {"r²SCAN+rVV10": 3.3, "HSE06-D3(BJ)": 2.9, "rev-vdW-DF2": 4.1, "RPBE": 4.0, "ωB97M-V": 2.0}, "spread_in_decades": 2.1}, {"celsius": 900, "log10_per_second": {"r²SCAN+rVV10": 4.8, "HSE06-D3(BJ)": 4.6, "rev-vdW-DF2": 5.6, "RPBE": 5.5, "ωB97M-V": 3.8}, "spread_in_decades": 1.8}, {"celsius": 1100, "log10_per_second": {"r²SCAN+rVV10": 5.9, "HSE06-D3(BJ)": 5.7, "rev-vdW-DF2": 6.6, "RPBE": 6.5, "ωB97M-V": 5.0}, "spread_in_decades": 1.6}]}, {"of": "Backwards from the path's end over the saddle. The molecule can desorb instead, so this doesn't rank gases by how readily they react.", "rates": [{"celsius": 700, "log10_per_second": {"r²SCAN+rVV10": 12.2, "HSE06-D3(BJ)": 12.2, "rev-vdW-DF2": 12.4, "RPBE": 12.2, "ωB97M-V": 11.7}, "spread_in_decades": 0.7}, {"celsius": 900, "log10_per_second": {"r²SCAN+rVV10": 12.3, "HSE06-D3(BJ)": 12.3, "rev-vdW-DF2": 12.5, "RPBE": 12.3, "ωB97M-V": 11.9}, "spread_in_decades": 0.6}, {"celsius": 1100, "log10_per_second": {"r²SCAN+rVV10": 12.4, "HSE06-D3(BJ)": 12.4, "rev-vdW-DF2": 12.5, "RPBE": 12.4, "ωB97M-V": 12.0}, "spread_in_decades": 0.5}]}]}, "states": {"about": "All of these are r²SCAN+rVV10's, unless a key names another method. An atom's number is its place in the cell, and a bonded neighbour is any atom within about 1.3 times the sum of the covalent radii, which at a saddle can be a mere contact. Energies count from the surface before the step, with any arriving gas far away. An imaginary wavenumber is from DFT's curvature along a direction that the optimiser's model gave, so its size is a lower limit. Stiff vibrations are the harmonic ones above 1300 cm⁻¹, of the atoms around the reacting bonds alone. A slab's gap and edges are those of the whole thin slab at its k-points, surface states and underside included, so they aren't the material's own. Those points omit Γ, so they can overstate even the slab's gap, and serve only to compare states. Where a molecule has no bound empty level, its LUMO is a state of its box. The dipole is the whole cell's, and is positive where its positive end is on top.", "in_order": [{"state": "the surface before the step", "is": "a minimum", "energy_eV": 0.0, "lengths_Å": {"H125–N126": 3.49, "N119–H125": 1.02, "Ga3–N126": 1.89}, "stiff_vibrations_per_cm": [1554, 3490, 3508, 3580], "bonded_neighbours_Å": {"Ga3": "N126 1.89, N17 1.92, N13 1.92, N15 1.93", "N119": "H125 1.02, Ga10 2.06, Ga6 2.06, Ga7 2.07", "H125": "N119 1.02", "N126": "H128 1.01, H127 1.01, Ga3 1.89"}, "bader_charges_e": {"Ga3": 1.7, "N119": -1.41, "H125": 0.36, "N126": -1.3}, "gap_eV": {"r²SCAN+rVV10": 2.67, "HSE06-D3(BJ)": 3.5}, "band_edges_from_the_vacuum_eV": {"r²SCAN+rVV10": {"highest_filled": -5.4, "lowest_empty": -2.73}, "HSE06-D3(BJ)": {"highest_filled": -5.87, "lowest_empty": -2.37}}, "dipole_e_Å": 1.66}, {"state": "the path's start", "is": "a minimum", "energy_eV": 0.06, "lengths_Å": {"H125–N126": 3.7, "N119–H125": 1.02, "Ga3–N126": 1.88}}, {"state": "the saddle", "is": "a saddle", "energy_eV": 1.86, "lengths_Å": {"H125–N126": 1.27, "N119–H125": 1.44, "Ga3–N126": 2.06}, "angles_deg": {"N119–H125–N126": 160, "Ga3–N126–H125": 109}, "imaginary_wavenumber_per_cm": 1250, "stiff_vibrations_per_cm": [1420, 1499, 1592, 3444, 3520], "bonded_neighbours_Å": {"Ga3": "N17 1.88, N13 1.91, N15 1.91, N126 2.06", "N119": "Ga7 2.00, Ga6 2.00, Ga10 2.13", "H125": "N126 1.27", "N126": "H127 1.02, H128 1.02, H125 1.27, Ga3 2.06"}, "bader_charges_e": {"Ga3": 1.68, "N119": -1.5, "H125": 0.48, "N126": -1.23}, "gap_eV": {"r²SCAN+rVV10": 1.81, "HSE06-D3(BJ)": 2.67}, "dipole_e_Å": 1.61}, {"state": "the path's end", "is": "a minimum", "energy_eV": 1.63, "lengths_Å": {"H125–N126": 1.04, "N119–H125": 2.29, "Ga3–N126": 2.1}, "stiff_vibrations_per_cm": [1642, 1653, 3120, 3464, 3532], "bonded_neighbours_Å": {"Ga3": "N17 1.86, N15 1.89, N13 1.89, N126 2.10", "N119": "Ga7 1.98, Ga6 1.98, Ga10 2.03", "H125": "N126 1.04", "N126": "H128 1.02, H127 1.02, H125 1.04, Ga3 2.10"}, "bader_charges_e": {"Ga3": 1.69, "N119": -1.5, "H125": 0.46, "N126": -1.18}, "gap_eV": {"r²SCAN+rVV10": 1.47, "HSE06-D3(BJ)": 2.33}, "dipole_e_Å": 1.67}, {"state": "the surface after the step", "is": "a minimum", "bonded_neighbours_Å": {"Ga3": "N17 1.83, N15 1.85, N13 1.85", "N119": "Ga7 1.97, Ga6 1.97, Ga10 1.98"}, "bader_charges_e": {"Ga3": 1.59, "N119": -1.47}, "gap_eV": {"r²SCAN+rVV10": 1.24, "HSE06-D3(BJ)": 2.12}, "band_edges_from_the_vacuum_eV": {"r²SCAN+rVV10": {"highest_filled": -4.67, "lowest_empty": -3.44}, "HSE06-D3(BJ)": {"highest_filled": -5.19, "lowest_empty": -3.06}}, "dipole_e_Å": 1.26}, {"state": "the leaving gas", "is": "a molecule of NH₃", "lengths_Å": {"H125–N126": 1.01}, "stiff_vibrations_per_cm": [1669, 1670, 3473, 3593, 3594], "bonded_neighbours_Å": {"H125": "N126 1.01", "N126": "H128 1.01, H127 1.01, H125 1.01"}, "bader_charges_e": {"H125": 0.35, "N126": -1.05}, "homo_lumo_gap_eV": {"r²SCAN+rVV10": 6.23, "HSE06-D3(BJ)": 6.76}}]}, "structures": {"about": "Positions in Å of the reacting groups and the atoms that hold them, with the vacuum along +z. The slab is periodic in its plane, so two bonded atoms may be printed a cell apart. The minima and saddles are r²SCAN+rVV10's.", "the path's start": "Ga3 0.91 1.57 16.37; Ga6 3.58 3.32 16.46; Ga7 1.09 4.76 16.46; Ga10 3.59 6.21 16.46; N13 1.83 0.03 15.67; N15 -0.89 1.60 15.67; N17 1.81 3.13 15.69; N119 2.76 4.78 17.66; H125 2.74 4.75 18.68; N126 0.90 1.56 18.25; H127 0.00 1.64 18.72; H128 1.42 0.84 18.72", "the saddle": "Ga3 0.96 1.66 16.31; Ga6 3.56 3.33 16.41; Ga7 1.10 4.75 16.41; Ga10 3.53 6.11 16.57; N13 1.80 0.05 15.72; N15 -0.86 1.59 15.72; N17 1.81 3.14 15.54; N119 2.62 4.54 17.69; H125 1.95 3.37 18.21; N126 1.31 2.27 18.24; H127 0.46 2.41 18.78; H128 1.86 1.61 18.78", "the path's end": "Ga3 0.93 1.61 16.20; Ga6 3.57 3.37 16.49; Ga7 1.13 4.77 16.49; Ga10 3.54 6.12 16.56; N13 1.81 0.02 15.69; N15 -0.89 1.58 15.69; N17 1.81 3.14 15.61; N119 2.70 4.67 17.70; H125 1.61 2.79 18.42; N126 1.10 1.90 18.27; H127 0.20 1.98 18.74; H128 1.61 1.16 18.74"}, "run_times": ["relaxations with the learned potential PET-MAD and D3(BJ) (128 atoms): 45 s on 8 vCPUs (Intel Xeon).", "search for the step's paths with the learned potential PET-MAD and D3(BJ) (128 atoms): 677 s on 16 vCPUs (AMD EPYC).", "r²SCAN+rVV10 relaxation in our DFT code, with the learned potential PET-MAD choosing the steps, 3 runs (124 to 128 atoms): 107 to 230 s each on 16 vCPUs (AMD EPYC).", "r²SCAN+rVV10 single point in our DFT code, with a search for lower electronic states, 8 runs (124 to 128 atoms): 159 to 529 s each on 16 vCPUs (AMD EPYC).", "r²SCAN+rVV10 search for saddles and their ends in our DFT code, with the learned potential PET-MAD choosing the steps (128 atoms): 1,302 s on 16 vCPUs (AMD EPYC).", "r²SCAN+rVV10 relaxation of a molecule in our DFT code, with the learned potential PET-MAD choosing the steps (4 atoms): 36 s on 8 vCPUs (AMD EPYC).", "r²SCAN+rVV10 single point of a molecule in our DFT code, with a search for lower electronic states, 2 runs (4 atoms): 21 to 25 s each on 8 vCPUs (AMD EPYC).", "rev-vdW-DF2 single point of a molecule in our DFT code, with a search for lower electronic states (4 atoms): 19 s on 8 vCPUs (AMD EPYC).", "RPBE single point of a molecule in our DFT code, with a search for lower electronic states (4 atoms): 8 s on 8 vCPUs (AMD EPYC).", "HSE06-D3(BJ) single point of a molecule in our DFT code, with a search for lower electronic states (4 atoms): 15 s on 8 vCPUs (AMD EPYC).", "ωB97M-V single point of a molecule in our DFT code, with a search for lower electronic states (4 atoms): 48 s on 8 vCPUs (AMD EPYC).", "rev-vdW-DF2 single point in our DFT code, with a search for lower electronic states (128 atoms): 124 s on 16 vCPUs (AMD EPYC).", "RPBE single point in our DFT code, with a search for lower electronic states (128 atoms): 115 s on 16 vCPUs (AMD EPYC).", "HSE06-D3(BJ) single point in our DFT code, with a search for lower electronic states (128 atoms): 25 s on one H200.", "ωB97M-V single point in our DFT code, with a search for lower electronic states (128 atoms): 55 s on one H200.", "rev-vdW-DF2 single points on 3 structures in our DFT code, with a search for lower electronic states (128 atoms): 461 s on 16 vCPUs (AMD EPYC).", "RPBE single points on 3 structures in our DFT code, with a search for lower electronic states (128 atoms): 354 s on 16 vCPUs (AMD EPYC).", "HSE06-D3(BJ) single points on 3 structures in our DFT code, with a search for lower electronic states (128 atoms): 74 s on one H100.", "ωB97M-V single points on 3 structures in our DFT code, with a search for lower electronic states (128 atoms): 166 s on one H200.", "r²SCAN+rVV10 single points on 3 structures in our DFT code, with a search for lower electronic states (128 atoms): 1,386 s on 16 vCPUs (AMD EPYC).", "r²SCAN+rVV10 force constants by finite differences in our DFT code, 4 runs (124 to 128 atoms): 836 to 2,256 s each on 16 vCPUs (AMD EPYC, Intel Xeon).", "r²SCAN+rVV10 force constants by finite differences in our DFT code (4 atoms): 67 s on 8 vCPUs (AMD EPYC)."]}